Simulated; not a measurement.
{"material": "Ti5Al2C3", "space_group": "R-3m (166)", "method": "Plane-wave PAW DFT in our DFT code, on a perfect, fully ordered crystal, which may really be disordered, or stable only at another pressure or temperature. The main method, r²SCAN, relaxed it at 0 K within its space group, and searched its primitive cell for a lower electronic or magnetic state. Its Fermi surface is in r²SCAN, PBEsol, LAK (the meta-GGA of Lebeda, Aschebrock and Kümmel) and HSE06, all from that structure and any moments, with no further search. Spin–orbit coupling is left out unless it's named. The interpolated bands were cut into sheets at a row of energies, for a thermal mean at 295 K, and Chambers's formula was summed over the electrons' semiclassical orbits on them, without magnetic breakdown. Except in any section on phonons, the scattering isn't calculated. Every state is assumed to have either the same mean free path λ or the same relaxation time, whose size then cancels from the weak-field Hall coefficient.", "definitions": "The Hall tensor R is that of E = (R B) × J, and is negative for electrons. Its mean is a third of its trace. The Hall density is 1/|eR|, from that mean, and counts the carriers only for a single round pocket. ρλ is the resistivity times an equal path, and its mean is that of the mean conductivity. The Hall mobility is the size of the mean R over the mean resistivity, so in an anisotropic metal it mixes directions. It's left out where the anisotropy is extreme, or puts it above the mobility for every choice of axes. The ballistic conductance is per area of the named plane. x lies along a, y in the plane of a and b, and z at right angles to both.", "tests": "Our tests, as shares of a Hall tensor's largest component (or of 0.5e-10 m³/C, if that is more), for assumed scattering: in the main method, finer meshes and sheets moved about 4,000 metals' tensors at 0 K by a median 0.3%, about one in 100 by over 10%, and the worst by 56%. Our own sum over the triangles stands in for the orbits where the usual sheets failed, where ρλ differs over tenfold between directions, or where the tensors at 0 and 295 K lie very far apart. In PBEsol, VASP with BoltzTraP2 repeated 131 cells of up to 8 atoms within a median 2.5% for equal paths and 5% for equal times, though a tenth were over about 20% off, and the worst 73%. The finer settings moved the mean transverse magnetoresistance at 100 T nm by a median 0.3% of itself and up to 20%, where it's over 0.001%. HSE06's k-mesh is twice as coarse as the others', and neither it nor the phonons' meshes were tested.", "lab_check": "Our Hall coefficients missed their lab check, which was fixed beforehand for equal paths. In 15 nonmagnetic compounds at room temperature, two of them silicides and none an aluminide, the main method's differed from the measured ones by a median 59%, with one sign wrong, and 5 of 14 elements' signs were wrong too. For equal times the compounds' differed by 57%, with no sign wrong. With the phonons' own scattering they differed by 39%, with no sign wrong, in the 14 that gave a value. Most of the measurements are of films or were read off figures, and three doubtful ones were left out. Other studies of three of our worst misses, which we looked for only afterwards, differ from those used by up to tenfold and lie nearer to ours, so these figures may overstate our errors up to twofold.", "doubts": ["Some of these results are doubtful; see the notes after them."], "with_the_phonons'_scattering": "Its phonons weren't calculated, so its stability is unchecked too.", "Hall_coefficient_at_295_K_for_assumed_scattering_1e-10_m3_C": {"r²SCAN": {"equal_mean_free_paths": {"field along a": -3.54, "field along c": 3.02, "mean": -1.35}, "equal_relaxation_times": {"field along a": -5.0, "field along c": 1.88, "mean": -2.7}}, "PBEsol": {"equal_mean_free_paths": {"field along a": -3.22, "field along c": 3.55, "mean": -0.962}, "equal_relaxation_times": {"field along a": -2.68, "field along c": 2.15, "mean": -1.07}}, "LAK": {"equal_mean_free_paths": {"field along a": -3.42, "field along c": 2.63, "mean": -1.4}, "equal_relaxation_times": {"field along a": -5.88, "field along c": 1.64, "mean": -3.38}}, "HSE06": {"equal_mean_free_paths": {"field along a": -4.64, "field along c": 3.08, "mean": -2.07}, "equal_relaxation_times": {"field along a": -6.18, "field along c": 1.91, "mean": -3.48}}}, "its_mean_for_equal_paths": {"sign": "All 4 methods with a value have it negative, though they share that assumption.", "range_across_methods_1e-10_m3_C": 1.11, "as_percent_of_their_mean_size": 77.0}, "from_that_mean": {"r²SCAN": {"sign": "as of electrons", "Hall_density_1e22_per_cm3": 4.62, "Hall_density_per_atom": 0.607, "Hall_mobility_for_each_nm_of_path_cm2_V_s": 0.714}, "PBEsol": {"sign": "as of electrons", "Hall_density_1e22_per_cm3": 6.49, "Hall_density_per_atom": 0.853, "Hall_mobility_for_each_nm_of_path_cm2_V_s": 0.507}, "LAK": {"sign": "as of electrons", "Hall_density_1e22_per_cm3": 4.45, "Hall_density_per_atom": 0.585, "Hall_mobility_for_each_nm_of_path_cm2_V_s": 0.746}, "HSE06": {"sign": "as of electrons", "Hall_density_1e22_per_cm3": 3.02, "Hall_density_per_atom": 0.397, "Hall_mobility_for_each_nm_of_path_cm2_V_s": 1.08}}, "by_band_in_r²SCAN_for_equal_paths": {"about": "The bands near the Fermi level, upwards in energy, but for those with next to no part. Two that a screw axis sticks together on a face of the zone count as one.", "bands": [{"percent_of_the_conductivity": 13.6, "part_of_the_mean_Hall_coefficient_1e-10_m3_C": 0.234}, {"percent_of_the_conductivity": 16.5, "part_of_the_mean_Hall_coefficient_1e-10_m3_C": 2.08}, {"percent_of_the_conductivity": 26.5, "part_of_the_mean_Hall_coefficient_1e-10_m3_C": 1.29}, {"percent_of_the_conductivity": 35.3, "part_of_the_mean_Hall_coefficient_1e-10_m3_C": 2.89}, {"percent_of_the_conductivity": 8.1, "part_of_the_mean_Hall_coefficient_1e-10_m3_C": -7.85}]}, "magnetoresistance": {"about": "The rise of the resistivity in a field, in % and to no finer than 0.001, for equal paths. It depends only on the field times the path. A mean is over fields and currents along x, y and z. These values have no lab check.", "transverse_mean": {"r²SCAN": {"100 T nm": 3.0, "1000 T nm": 92.0}, "PBEsol": {"100 T nm": 3.0, "1000 T nm": 92.0}, "LAK": {"100 T nm": 3.0, "1000 T nm": 93.0}, "HSE06": {"100 T nm": 3.2, "1000 T nm": 96.0}}, "longitudinal_mean": {"r²SCAN": {"100 T nm": 1.5, "1000 T nm": 20.0}, "PBEsol": {"100 T nm": 1.6, "1000 T nm": 21.0}, "LAK": {"100 T nm": 1.5, "1000 T nm": 19.0}, "HSE06": {"100 T nm": 1.7, "1000 T nm": 21.0}}, "in_r²SCAN_at_100_T_nm": {"field along x": {"current along x": 0.69, "current along y": 1.4, "current along z": 6.2}, "field along y": {"current along x": 1.3, "current along y": 0.71, "current along z": 6.2}, "field along z": {"current along x": 1.3, "current along y": 1.3, "current along z": 3.2}}}, "Fermi_surface": {"r²SCAN": {"rho_lambda_1e-16_ohm_m2": {"along a": 13.8, "along c": 74.6, "mean": 18.9}, "mean_speed_1e5_m_s": 4.64, "ballistic_conductance_1e15_S_m2": {"(0001)": 0.144, "(10-10)": 0.487, "(11-20)": 0.465, "(10-11)": 0.486}}, "PBEsol": {"rho_lambda_1e-16_ohm_m2": {"along a": 13.8, "along c": 75.0, "mean": 19.0}, "mean_speed_1e5_m_s": 4.36, "ballistic_conductance_1e15_S_m2": {"(0001)": 0.146, "(10-10)": 0.486, "(11-20)": 0.465, "(10-11)": 0.485}}, "LAK": {"rho_lambda_1e-16_ohm_m2": {"along a": 13.7, "along c": 73.3, "mean": 18.8}, "mean_speed_1e5_m_s": 4.81, "ballistic_conductance_1e15_S_m2": {"(0001)": 0.146, "(10-10)": 0.489, "(11-20)": 0.468, "(10-11)": 0.488}}, "HSE06": {"rho_lambda_1e-16_ohm_m2": {"along a": 13.9, "along c": 81.3, "mean": 19.2}, "mean_speed_1e5_m_s": 5.66, "ballistic_conductance_1e15_S_m2": {"(0001)": 0.136, "(10-10)": 0.483, "(11-20)": 0.462, "(10-11)": 0.482}}}, "at_0_K": {"Hall_coefficient_1e-10_m3_C": {"r²SCAN": {"equal_mean_free_paths": {"field along a": -5.34, "field along c": 3.55, "mean": -2.38}, "equal_relaxation_times": {"field along a": -6.43, "field along c": 2.1, "mean": -3.59}}}, "largest_change_of_a_component_with_finer_meshes_and_sheets_in_r²SCAN": {"equal_mean_free_paths": {"1e-10_m3_C": 0.006, "percent_of_the_largest_component": 0.1}, "equal_relaxation_times": {"1e-10_m3_C": 0.022, "percent_of_the_largest_component": 0.3}}}, "copper_calculated_likewise": {"Hall_coefficient_at_295_K_1e-10_m3_C": {"with_the_phonons'_scattering": {"r²SCAN": -0.399, "PBEsol": -0.389, "RPBE": -0.477}, "equal_mean_free_paths": {"r²SCAN": -0.357, "PBEsol": -0.358, "LAK": -0.35, "HSE06": -0.375}, "equal_relaxation_times": {"r²SCAN": -0.452, "PBEsol": -0.453, "LAK": -0.444, "HSE06": -0.472}}, "transverse_magnetoresistance_at_100_T_nm_percent": {"r²SCAN": 0.027, "PBEsol": 0.027, "LAK": 0.027, "HSE06": 0.028}}, "structure_in_r²SCAN": {"conventional_cell": {"lengths_A": [3.0635, 3.0635, 48.5249], "angles_deg": [90.0, 90.0, 120.0]}, "primitive_vectors_A": [[1.5318, 0.8844, 16.175], [-1.5318, 0.8844, 16.175], [0.0, -1.7687, 16.175]], "fractional_sites": [["Ti", 0.0, 0.0, 0.0], ["Ti", 0.1903, 0.1903, 0.1903], ["Ti", 0.8097, 0.8097, 0.8097], ["Ti", 0.2845, 0.2845, 0.2845], ["Ti", 0.7155, 0.7155, 0.7155], ["Al", 0.0961, 0.0961, 0.0961], ["Al", 0.9039, 0.9039, 0.9039], ["C", 0.5, 0.5, 0.5], ["C", 0.36, 0.36, 0.36], ["C", 0.64, 0.64, 0.64]]}, "notes_on_the_results": {"doubts": ["In HSE06 the program warned of a possible lower state, with a gap or unpaired spins, though true metals can get that warning too. None was searched for.", "In r²SCAN its bands' parts of the mean Hall coefficient for equal paths nearly cancel, so unequal scattering could change even its sign.", "In r²SCAN its ρλ differs 5.4-fold between directions, so a polycrystal's Hall coefficient can lie far from this mean."]}, "run_times": ["r²SCAN relaxation of the crystal, with a search for lower electronic states, in our DFT code (10 atoms): 889 s on 32 vCPUs (Intel Xeon).", "r²SCAN Fermi sheets at 295 K, with their orbits in a magnetic field, in our DFT code (10 atoms): 369 s on 16 vCPUs (Intel Xeon).", "r²SCAN Fermi sheets at 0 K, with their orbits in a magnetic field, in our DFT code, 2 runs (10 atoms): 114 to 910 s each on 16 vCPUs (Intel Xeon).", "PBEsol Fermi sheets at 295 K, with their orbits in a magnetic field, in our DFT code (10 atoms): 134 s on 16 vCPUs (AMD EPYC).", "LAK Fermi sheets at 295 K, with their orbits in a magnetic field, in our DFT code (10 atoms): 330 s on 16 vCPUs (AMD EPYC 9755).", "HSE06 Fermi sheets at 295 K, with their orbits in a magnetic field, in our DFT code (10 atoms): 724 s on 16 vCPUs (Intel Xeon)."]}